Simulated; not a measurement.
{"formula": "Cu2ZnGeS4", "space_group": "I-4", "property": "point defect", "of": {"defect": "Cu on Zn's site"}, "method": {"name": "DD-RSH-CAM supercell at one k-point, with the atoms held where r²SCAN left them after a search in PBEsol, and corrected for its size", "program": "VASP 6.6.1, with our DFT code for the band gap and the permittivities, and pydefect 0.10.1 for the correction", "known_error": "This sort of defect wasn't checked systematically, but donors' levels deeper than 0.1 eV were 0.4 eV from measured ones on average, and anion vacancies' 0.2 eV."}, "notes": ["Charges from +3 to −3 were calculated, in a supercell of 48 atoms whose images lie 9.9 Å apart. There, at one mean-value k-point, away from Γ, VASP relaxed 21 defect structures with PBEsol, and then, with r²SCAN, the best at each charge that the defect held. A relaxation stops, often at its first step in the second functional, once it is predicted to gain under 4 meV more in the first or 8 meV in the second, and that gain is counted. One that runs out of steps may have up to 50 meV left. The size correction (after Kumagai and Oba) uses a static permittivity of 10.3 to 10.7 by axis.", "Only the nearest neighbours are listed, so longer bonds may be left out.", "The remaining notes are on the crystal's structure and ground state.", "r²SCAN puts Cu's and Ag's filled d levels too high, so such a compound's gap is typically 0.6 to 1.1 eV too narrow, and can close."], "caution": "Some of these results are doubtful; see the notes after them.", "structure": {"cell": {"a": 5.308, "c": 10.526}, "sites": [["Cu", "2a", 0, 0, 0], ["Cu", "2c", 0, 0.5, 0.25], ["Zn", "2b", 0, 0, 0.5], ["Ge", "2d", 0, 0.5, 0.75], ["S", "8g", 0.2423, 0.2501, 0.8729]], "relaxed_in": "r²SCAN", "starting_structure": "a calculated one from the Materials Cloud three-dimensional crystals database, as copied in the data set Massive Atomic Diversity"}, "values": {"host_band_gap_eV": 2.42, "stable_charges": [0, -1], "further_charges_may_be_stable": true, "transition_levels": [{"charges": "0/-1", "above_valence_band_eV": 1.06, "below_conduction_band_eV": 1.37}]}, "ground_state": {"method": "r²SCAN", "program": "our DFT code", "energy_above_hull_meV_per_atom": 0, "magnetic_order": "none"}, "notes_on_the_results": {"notes": ["VASP then ran DD-RSH-CAM on five of the defect's structures and on the perfect cell, with the atoms held. Those are the states that were stable in r²SCAN or might become so, and the hybrid hasn't tested any other charge. The valence-band top is the perfect cell's highest level, moved by r²SCAN's step from its k-point to the true top, and the gap of 2.4 eV is DD-RSH-CAM's by our DFT code. DD-RSH-CAM's share of exact exchange falls from 100% at short range to 12% at long range, which is the inverse of the crystal's electronic permittivity, and is half way between at 0.4 Å. In our tests DD-RSH-CAM gives Cu₂O its measured gap, but makes those of CuCl, CuBr and CuI 0.5 to 0.8 eV too wide.", "A charge of +2 isn't counted, since its last carriers may belong to the host, and stay near the defect only in so small a cell. But it may be a real state of the defect.", "At a charge of +1 it was run only without spin, between two states that have spin. So a lower state there may have been missed, and the level that skips it isn't settled.", "As the Fermi level rises through the gap, the defect's charge seems to go from +2 to 0, then −1. (+2/0) isn't settled, and came out 0.07 eV above the valence-band top and 2.36 eV below the conduction-band bottom. It takes more than one electron at once (negative U), and there the charge +1 lies 0.62 eV higher. (0/−1) lies 1.06 eV above the valence-band top and 1.37 eV below the conduction-band bottom.", "Counting from the valence-band top, the study from r²SCAN's energies, in HSE06's gap of 1.9 eV, has (0/−1) at 0.18 eV. That puts (0/−1) 1.73 eV below HSE06's conduction-band bottom. Not all of that study's levels are settled.", "At a charge of −1, it has 4 S at 2.27 Å, where Zn had 4 S at 2.33 Å. At a charge of 0, with one unpaired electron and 85% of the atoms' spin on one Cu, it has 4 S at 2.28 Å, where Zn had 4 S at 2.33 Å. At a charge of +2, with one unpaired electron and 91% of the atoms' spin on three Cu, it has 4 S at 2.28 Å, where Zn had 4 S at 2.33 Å.", "At a charge of +2, DD-RSH-CAM leaves a force of 1.1 eV/Å, net of any in the perfect cell, on an atom, so that state might gain up to some tenths of an eV by relaxing.", "Where Cu has a partly filled d or f shell, its levels are less sure, since its structures and spins are r²SCAN's, and a hybrid too can misplace such a shell. That near the valence-band top, and at so high a charge, (+2/0) may not lie in the gap at all, given the error of the correction for the cell's size. Not every starting structure settled in the search for a distortion that traps a hole at a charge of −3, so a lower state at a charge of −2 may have been missed."]}, "run_times": {"this_property": ["Our DFT code, r²SCAN DFPT permittivity and Born charges with their ground state (8 atoms, 144 k-points, 9×9×9 k-mesh for the density and further k-points of its own for the field's response): 36 s on 16 vCPUs (AMD EPYC).", "Our DFT code, RPA@r²SCAN dielectric matrix at one q-point with its ground state (8 atoms, 4 k-points, 1,331 empty bands, 150 eV screening cutoff): 18 s on 16 vCPUs (AMD EPYC).", "Our DFT code, DD-RSH-CAM single point (8 atoms, 5×5×5 k-mesh): 50 s on 16 vCPUs (AMD EPYC).", "Our DFT code, DD-RSH-CAM's screened stand-in single point with band energies (8 atoms, 5×5×5 k-mesh, bands at 1 k-point): 72 s on 16 vCPUs (AMD EPYC).", "Our DFT code, r²SCAN single point (8 atoms, 75 k-points): 6 s on 4 vCPUs (AMD EPYC).", "Our DFT code, HSE06 single point with band energies (8 atoms, 5×5×5 k-mesh, bands at 1 k-point): 59 s on 16 vCPUs (AMD EPYC).", "Our DFT code, r²SCAN single point with band energies (8 atoms, 128 k-points, bands at 4 k-points): 8 s on 4 vCPUs (AMD EPYC).", "Our DFT code, r²SCAN DFPT Γ-point phonons, permittivity and Born charges with their ground state (8 atoms, 144 k-points, 9×9×9 k-mesh for the density and further k-points of its own for the field's response): 57 s on 16 vCPUs (AMD EPYC).", "pydefect, finite-size charge corrections, 28 runs: 2 to 3 s each on 4 vCPUs (AMD EPYC), summing to 68 s.", "Its runs, timed or not, include those on the perfect crystal, and the semilocal search for the defect's structures."]}}